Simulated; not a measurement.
{"formula": "PaNBr", "space_group": "R-3m", "property": "electric field gradients and quadrupole couplings", "method": {"name": "r²SCAN+rVV10", "program": "dft", "known_error": "In our tests on 74 crystals, 83 quadrupole couplings of various elements lay typically 10% from the measured ones, and within 25% four times in five, though small ones can be far off."}, "notes": ["The gradients are for atoms at rest. Vzz is the tensor's principal value of largest size. A coupling is the size of eQVzz/h, for the isotope's tabulated quadrupole moment Q (Stone, IAEA, INDC(NDS)-0833, 2021).", "Spin–orbit coupling is left out, which can move the gradients at and beside Pa. In our tests it moved some heavy elements' by next to nothing, and Bi's in Bi₂Se₃ by over half.", "The remaining notes are on the crystal's structure and ground state.", "Few compounds of Pa have been made, so a missing competing phase is likelier than usual.", "Where empty 5f levels set the gap, that in r²SCAN+rVV10 can be far narrower than a hybrid functional's, and we haven't tested it against measurement."], "values": {"sites": {"Pa": {"Vzz_1e21_V_per_m2": null}, "N": {"Vzz_1e21_V_per_m2": -0.38, "asymmetry": 0.0, "isotope": "14N", "quadrupole_coupling_size_MHz": 0.187, "highest_NQR_line_MHz": 0.14}, "Br": {"Vzz_1e21_V_per_m2": 3.3, "asymmetry": 0.0, "Vzz_axis": "along c", "isotope": "79Br", "quadrupole_coupling_size_MHz": 24.6, "highest_NQR_line_MHz": 12.3}}}, "structure": {"cell": {"a": 3.902, "c": 29.926}, "sites": [["Pa", "6c", 0, 0, 0.2121], ["N", "6c", 0, 0, 0.1383], ["Br", "6c", 0, 0, 0.3857]], "relaxed_in": "r²SCAN+rVV10", "starting_structure": "a calculated one from the Alexandria database"}, "ground_state": {"method": "r²SCAN+rVV10", "program": "dft", "energy_above_hull_meV_per_atom": 0, "magnetic_order": "none"}, "notes_on_the_results": {"notes": ["In 10²¹ V/m², Vzz comes out as +15.8 (asymmetry 0.00) at Pa. That isn't given as a value, since the f shell may be partly filled, and this calculation can't be relied on for which of its orbitals are filled.", "By Löwdin's projections, Br's p orbital along the axis of Vzz holds 1.73 electrons, and the two across it 1.75 each on average. These counts move charge from anions to cations, so they compare only between sites with like neighbours, and to about 0.03 electron. In our tests an imbalance of under 0.2 electron followed the gradient poorly."]}, "run_times": {"this_property": ["r²SCAN+rVV10 single point with electric field gradients (6 atoms, 432 k-points): 37 s on 4 vCPUs (Intel Xeon).", "r²SCAN+rVV10 single point (6 atoms, 432 k-points): 32 s on 4 vCPUs (Intel Xeon).", "Together these used 4.6 vCPU-minutes."]}}